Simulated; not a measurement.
{"formula": "Ba8As5", "space_group": "C2/m", "property": "electric field gradients and quadrupole couplings", "method": {"name": "r²SCAN+rVV10", "program": "dft", "known_error": "In our tests on 74 crystals, none a known magnet or with a U, 83 quadrupole couplings lay typically 10% from the measured ones, but small ones can be far off, and in four salts with nearly degenerate d orbitals Fe's Mössbauer splittings were mostly 1.6 to 3 times too large."}, "notes": ["The gradients are for atoms at rest. Vzz is the tensor's principal value of largest size. A coupling is the size of eQVzz/h, for the isotope's tabulated quadrupole moment Q (Stone, IAEA, INDC(NDS)-0833, 2021). A site's number counts its element's sites in the structure's order.", "The gradients are those of the magnetic state, whose order, uneven filling of the orbitals or slight distortion can give a site a gradient or an asymmetry that the structure's symmetry forbids. Where it makes a site's atoms differ, the largest is given. An NQR line leaves out the hyperfine field of that order, which would split it."], "caution": "Some of these results are doubtful; see the notes after them.", "structure": {"cell": {"a": 15.309, "b": 9.575, "c": 10.891, "beta": 130.82}, "sites": [["Ba", "4i", 0.004, 0, 0.6992], ["Ba", "4i", 0.4623, 0, 0.6659], ["Ba", "8j", 0.2228, 0.2172, 0.1684], ["As", "2a", 0, 0, 0], ["As", "4h", 0, 0.2629, 0.5], ["As", "4i", 0.2868, 0, -0.0027]], "relaxed_in": "r²SCAN+rVV10", "starting_structure": "a calculated one from the Alexandria database"}, "values": {"sites": {"Ba1": {"Vzz_1e21_V_per_m2": -9.51, "asymmetry": 0.35, "isotope": "137Ba", "quadrupole_coupling_size_MHz": 54.3, "highest_NQR_line_MHz": 27.7}, "Ba2": {"Vzz_1e21_V_per_m2": 6.06, "asymmetry": 0.44, "isotope": "137Ba", "quadrupole_coupling_size_MHz": 34.6, "highest_NQR_line_MHz": 17.8}, "Ba3": {"Vzz_1e21_V_per_m2": -12.0, "asymmetry": 0.44, "isotope": "137Ba", "quadrupole_coupling_size_MHz": 68.5, "highest_NQR_line_MHz": 35.3}, "As1": {"Vzz_1e21_V_per_m2": -7.92, "asymmetry": 0.09, "Vzz_axis": "along a", "isotope": "75As", "quadrupole_coupling_size_MHz": 59.5, "highest_NQR_line_MHz": 29.8}, "As2": {"Vzz_1e21_V_per_m2": 5.37, "asymmetry": 0.23, "Vzz_axis": "along a", "isotope": "75As", "quadrupole_coupling_size_MHz": 40.4, "highest_NQR_line_MHz": 20.4}, "As3": {"Vzz_1e21_V_per_m2": 3.35, "asymmetry": 0.46, "Vzz_axis": "at 82° to its shortest bond (to Ba)", "isotope": "75As", "quadrupole_coupling_size_MHz": 25.2, "highest_NQR_line_MHz": 13.0}}}, "ground_state": {"method": "r²SCAN+rVV10", "program": "dft", "energy_above_hull_meV_per_atom": 123, "magnetic_order": "ferromagnetic", "kind_of_order_is_decided_in_this_method": false}, "notes_on_the_results": {"notes": ["By Löwdin's projections, As1's p orbital along the axis of Vzz holds 1.38 electrons, and the two across it 1.36 each on average; As2's p orbital along the axis of Vzz holds 1.35 electrons, and the two across it 1.36 each on average; As3's p orbital along the axis of Vzz holds 1.35 electrons, and the two across it 1.34 each on average. These counts move charge from anions to cations, so they compare only between sites with like neighbours, and to about 0.03 electron. In our tests an imbalance of under 0.2 electron followed the gradient poorly.", "At Ba1, Ba2 and Ba3, a coarser mesh of k-points may change the gradient by up to a quarter, or by 0.04 × 10²¹ V/m² where it is small.", "The remaining notes are on the crystal's structure and ground state.", "The magnetic order is undecided, since a rougher run with opposed spins, which are slight within the atomic spheres, ended near or below parallel spins and wasn't followed up. DFT often gives a metal weak moments that the real one lacks, so this one's may not be real."]}, "run_times": {"this_property": ["r²SCAN+rVV10 single point with electric field gradients, 2 runs (13 atoms, spin-polarised): 1.7 min (160 k-points) and 2.2 min (7×7×7 k-mesh) on 16 vCPUs (AMD EPYC).", "r²SCAN+rVV10 single point (13 atoms, 160 k-points, spin-polarised): 1.9 min on 16 vCPUs (AMD EPYC).", "Together these used 94 vCPU-minutes."]}}